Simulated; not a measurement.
{"formula": "TiV2W", "space_group": "P4/mmm", "property": "electric field gradients and quadrupole couplings", "method": {"name": "r²SCAN", "program": "dft", "known_error": "In our tests on 74 crystals, none a known magnet or with a U, 83 quadrupole couplings lay typically 10% from the measured ones, but small ones can be far off, and in four salts with nearly degenerate d orbitals Fe's Mössbauer splittings were mostly 1.6 to 3 times too large."}, "notes": ["The gradients are for atoms at rest. Vzz is the tensor's principal value of largest size. A coupling is the size of eQVzz/h, for the isotope's tabulated quadrupole moment Q (Stone, IAEA, INDC(NDS)-0833, 2021).", "Spin–orbit coupling is left out, which can move the gradients at and beside W. In our tests it moved some heavy elements' by next to nothing, and Bi's in Bi₂Se₃ by over half.", "We haven't compared a gradient at W with measurement, so the known error doesn't cover it.", "The gradients are those of the magnetic state, whose order, uneven filling of the orbitals or slight distortion can give a site a gradient or an asymmetry that the structure's symmetry forbids. Where it makes a site's atoms differ, the largest is given. An NQR line leaves out the hyperfine field of that order, which would split it.", "The remaining notes are on the crystal's structure and ground state.", "r²SCAN can give a metal moments that are too large, or that the real one lacks, and can choose the wrong order."], "caution": "Some of these results are doubtful; see the notes after them.", "structure": {"cell": {"a": 4.368, "c": 3.122}, "sites": [["Ti", "1a", 0, 0, 0], ["V", "2e", 0, 0.5, 0.5], ["W", "1c", 0.5, 0.5, 0]], "relaxed_in": "r²SCAN", "starting_structure": "a calculated one from the Alexandria database"}, "values": {"sites": {"Ti": {"Vzz_1e21_V_per_m2": 0.42, "asymmetry": 0.0, "isotope": "49Ti", "quadrupole_coupling_size_MHz": 2.53, "highest_NQR_line_MHz": 0.542}, "V": {"Vzz_1e21_V_per_m2": -3.31, "asymmetry": 0.88, "Vzz_axis": "at right angles to c", "isotope": "51V", "quadrupole_coupling_size_MHz": 4.17, "highest_NQR_line_MHz": 0.818}, "W": {"Vzz_1e21_V_per_m2": -0.52, "asymmetry": 0.0}}}, "ground_state": {"method": "r²SCAN", "program": "dft", "energy_above_hull_meV_per_atom": 46, "magnetic_order": "ferromagnetic", "kind_of_order_is_decided_in_this_method": false}, "notes_on_the_results": {"notes": ["By Löwdin's projections, V's d orbitals hold 3.98 electrons, and dxy + dx²−y² − (dxz + dyz)/2 − dz² is −0.05, with z along the axis of Vzz. These counts move charge from anions to cations, so they compare only between sites with like neighbours, and to about 0.03 electron. A positive imbalance makes Vzz more positive, but uneven p orbitals, which aren't counted, often outweigh it.", "At Ti and W, a coarser mesh of k-points may change the gradient by up to a quarter, or by 0.04 × 10²¹ V/m² where it is small.", "Where the asymmetry is near 1, Vzz's sign and axis say little.", "The remaining notes are on the crystal's structure and ground state.", "Another structure of this formula, one built by analogy with a form of TiWMn₂, in space group Fm-3m, lies 21 meV per atom below the crystal.", "The magnetic order is undecided, since the lowest states are too close to rank with confidence."]}, "run_times": {"this_property": ["r²SCAN single point with electric field gradients, 2 runs (4 atoms, spin-polarised): 55 s (6,422 k-points) and 2.1 min (16,200 k-points) on 16 vCPUs (Intel Xeon).", "r²SCAN single point (4 atoms, 4,032 k-points, spin-polarised): 2.0 min on 4 vCPUs (Intel Xeon).", "Together these used 57 vCPU-minutes."]}}